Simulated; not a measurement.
{"formula": "La5RuIr2", "space_group": "Cm", "property": "plasma frequency and Fermi velocity", "method": {"name": "r²SCAN", "program": "The DFT code and BoltzTraP2 26.3.1", "known_error": "In our tests on 28 metals, its plasma frequencies missed the measured ones by 13% in the median and were mostly too high, most of all in the magnets Fe and FeSn, at 1.7 and 2.6 times the measured."}, "notes": ["BoltzTraP2 interpolated the bands from 1721 irreducible k-points. The sums over the Fermi surface are at 300 K, without spin–orbit coupling. The plasma frequency is Drude's, unscreened. All electrons are taken to have one mean free path λ, which isn't calculated. Correlations that make electrons heavier are left out."], "structure": {"cell": {"a": 13.074, "b": 5.782, "c": 9.11, "beta": 132.92}, "sites": [["La", "2a", 0, 0, 0], ["La", "2a", 0.1635, 0, 0.536], ["La", "2a", 0.3557, 0, 0.1443], ["La", "2a", 0.5764, 0, 0.7647], ["La", "2a", 0.7966, 0, 0.3882], ["Ru", "2a", 0.267, 0, 0.3904], ["Ir", "2a", 0.0793, 0, 0.7627], ["Ir", "2a", 0.868, 0, 0.1443]], "relaxed_in": "r²SCAN", "starting_structure": "a calculated one from the Alexandria database"}, "values": {"plasma_frequency_eV": 2.48, "rms_fermi_velocity_1e5_m_per_s": 4.0, "resistivity_times_mean_free_path_1e-16_ohm_m2": 33.6, "lowest_plasma_frequency_eV": 2.09, "highest_plasma_frequency_eV": 2.71, "resistivity_times_mean_free_path_along_best_axis_1e-16_ohm_m2": 29.2, "resistivity_times_mean_free_path_along_worst_axis_1e-16_ohm_m2": 44.0}, "ground_state": {"method": "r²SCAN", "program": "dft", "energy_above_hull_meV_per_atom": 33, "magnetic_order": "none"}, "notes_on_the_results": {"notes": ["The plasma frequency is 2.71 eV at 19° from c, 2.59 along b and 2.09 at 19° from the normal to the bc plane, with a root mean square of 2.48. On their own k-mesh, these sums have 0.46 states per eV and atom at the Fermi level.", "The resistivity times λ is 29.2 × 10⁻¹⁶ Ω m² at 20° from c, 30.9 along b and 44.0 at 20° from the normal to the bc plane, with a harmonic mean of 33.6."]}, "run_times": {"this_property": ["r²SCAN single point with band energies, 8 runs (8 atoms, 180 k-points): from 20 s (bands at 82 k-points) to 60 s (bands at 860 k-points) on 16 vCPUs (AMD EPYC), summing to 5.5 min.", "BoltzTraP2, band interpolation and Boltzmann transport, 4 runs (8 atoms, 5 bands): from 3 s (242 irreducible k-points) to 13 s (1,721 irreducible k-points) on 4 vCPUs (Intel Xeon), summing to 25 s.", "Together these used 89 vCPU-minutes."]}}